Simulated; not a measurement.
{"formula": "TaVO4", "space_group": "P2/c", "property": "surface energy and band edges", "of": {"face": "(0 0 1)", "termination": "2 O, with TaV at 0.83 Å beneath it as cut"}, "method": {"name": "r²SCAN+U (U = 1 eV on V) on a slab", "program": "dft", "known_error": "Magnets with a gap are untested, and on ten faces of other crystals ionisation energies were on average 0.8 eV too low in r²SCAN and 0.4 eV off in HSE06, and up to 1.7 and 1.1 too low. No slab in those tests had a U."}, "notes": ["The slab was started in the crystal's magnetic order, and no other was tried at the face.", "The band edges are the crystal's own, and leave out the face's states in the gap.", "The moments are sizes, for each element's outermost atoms, however deep those lie. Each is within a sphere whose radius is about 0.4 of its atom's shortest bond, so a change in that bond at the face changes the value by that alone.", "The cut breaks 7.7 Ta–O (1.98 Å) and 7.7 V–O (2.06 Å) bonds per nm², for the two new faces together.", "In the slab's middle, the orbitals that have a U started from the crystal's own filling. Near its faces they went on from a thinner slab's, which had started from that too. The free atoms were slightly shaken. The outer ions' other fillings weren't searched, and one may lie lower.", "The slab is bare and stoichiometric. A learned potential (PET-OMat) chose its cut and starting positions, from which r²SCAN+U relaxed it, with its middle held. A reconstruction may have been missed.", "The values leave out spin–orbit coupling.", "The remaining notes are on the crystal's structure and ground state.", "In our tests on oxides, the gap in r²SCAN with a U missed measured ones by 0.5 eV on average, and was about as often too wide as too narrow.", "r²SCAN+U can choose the wrong magnetic order, or give one to a crystal that really has none."], "values": {"surface_energy_J_per_m2": 1.6, "ionisation_energy_eV": 5.92, "electron_affinity_eV": 4.4, "gap_at_face_eV": 1.32, "filled_surface_states_above_valence_top_eV": 0.2, "tensile_surface_stress_averaged_over_directions_N_per_m": 0.7, "outer_atoms_move_out_from_slab_middle_A": {"O": {"least": -0.11, "greatest": -0.01}}, "moment_within_spheres_of_topmost_atoms_μB": {"V": 1.48}, "their_moment_within_spheres_in_the_crystal_μB": {"V": 1.53}}, "structure": {"cell": {"a": 4.642, "b": 5.591, "c": 5.062, "beta": 91.29}, "sites": [["Ta", "2e", 0, 0.1758, 0.25], ["V", "2f", 0.5, 0.6532, 0.25], ["O", "4g", 0.224, 0.1158, 0.5813], ["O", "4g", 0.2688, 0.3832, 0.091]], "relaxed_in": "r²SCAN+U (U = 1 eV on V)", "starting_structure": "a calculated one from the Alexandria database", "slab": {"atoms": 96, "thickness_A": 20.2, "surface_cell": {"a": 5.59, "b": 9.28, "gamma": 90.0}}}, "ground_state": {"method": "r²SCAN+U", "program": "dft", "energy_above_hull_meV_per_atom": 0, "magnetic_order": "antiferromagnetic"}, "notes_on_the_results": {"notes": ["A calculation of the band edges in HSE06 failed."]}, "run_times": {"this_property": ["The learned potential PET-OMat, first guess at the structure, which DFT may not use (24 atoms): 12 s on 4 vCPUs (AMD EPYC).", "The learned potential PET-OMat, screening and relaxations of candidate slabs, 4 runs: from 70 s (at most 96 atoms, 1 face) to 4.9 min (at most 200 atoms, 4 faces) on 16 vCPUs (AMD EPYC), summing to 13 min.", "r²SCAN+U relaxation in a fixed cell, 9 runs (spin-polarised): from 45 s (24 atoms, 54 k-points, 6 steps) to 17 min (144 atoms, 6 k-points, cell with vacuum, 7 steps) on 16 vCPUs, summing to 36 min.", "r²SCAN+U single point, 12 runs (spin-polarised): from 7 s (24 atoms, 60 k-points) to 3.5 min (96 atoms, 12 k-points, cell with vacuum) on 16 vCPUs, summing to 18 min.", "r²SCAN+U single point with band energies, 3 runs (spin-polarised, cell with vacuum): from 3.9 min (72 atoms, 12 k-points, bands at 22 k-points) to 9.8 min (144 atoms, 6 k-points, bands at 17 k-points) on 16 vCPUs (Intel Xeon), summing to 22 min.", "r²SCAN+U single point with band energies (24 atoms, 36 k-points, bands at 1 k-point, spin-polarised): 48 s on 4 vCPUs (Intel Xeon).", "HSE06 single point with band energies (24 atoms, 36 k-points, bands at 7 k-points, spin-polarised): 72 s on 16 vCPUs (Intel Xeon).", "HSE06 single point (96 atoms, 2 k-points, spin-polarised, cell with vacuum): 2.2 h on 32 vCPUs (Intel Xeon).", "HSE06 single point (48 atoms, 6 k-points, spin-polarised, cell with vacuum): 48 min on 16 vCPUs (Intel Xeon).", "HSE06 single point, unfinished (72 atoms, 6 k-points, spin-polarised, cell with vacuum): 15 h on 16 vCPUs (Intel Xeon).", "Together these used 347 vCPU-hours.", "These runs were for 3 cuts of its faces together."]}}